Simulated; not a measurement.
{"formula": "SrGdAuSe3", "space_group": "Cmcm", "property": "band gap", "method": {"name": "HSE06, without phonons or spin–orbit coupling, but for the values that name the coupling", "program": "dft", "known_error": "In our tests on 150 semiconductors to which it gave 1 to 4 eV, HSE06 missed the measured gap by 0.3 eV on average, and was up to about 1 eV too narrow in ionic ones."}, "notes": ["That is with the moments along c, and is only an estimate, since a magnet's band edges may be other states in the two methods.", "Coordinates of k are in the reciprocal axes of the conventional cell.", "The remaining notes are on the crystal's structure and ground state.", "r²SCAN+rVV10 can choose the wrong magnetic order, or give one to a crystal that really has none."], "caution": "The crystal's structure or ground state is in some doubt; see the notes after the results.", "values": {"band_gap_eV": 1.96, "gap_type": "indirect", "valence_top_at": "Γ", "conduction_bottom_at": "zone-boundary point k = (0, 1, 0)", "least_direct_gap_eV": 2.0, "least_direct_gap_at": "Γ", "band_gap_with_spin_orbit_eV": 1.89}, "structure": {"cell": {"a": 4.142, "b": 13.745, "c": 10.665}, "sites": [["Sr", "4c", 0, 0.243, 0.25], ["Gd", "4a", 0, 0, 0], ["Au", "4c", 0, 0.5322, 0.25], ["Se", "4c", 0, 0.9105, 0.25], ["Se", "8f", 0, 0.3558, 0.5557]], "relaxed_in": "r²SCAN+rVV10", "starting_structure": "a calculated one from the Alexandria database"}, "ground_state": {"method": "r²SCAN+rVV10", "program": "dft", "energy_above_hull_meV_per_atom": 36, "band_gap_eV": 1.51, "band_gap_with_spin_orbit_eV": 1.44, "magnetic_order": "antiferromagnetic", "kind_of_order_is_decided_in_this_method": false}, "notes_on_the_results": {"notes": ["The gap with spin–orbit coupling is HSE06's, less the 0.07 eV that the coupling takes from the gap in r²SCAN+rVV10 on this structure.", "The remaining notes are on the crystal's structure and ground state.", "The magnetic order is undecided, since the lowest states are too close to rank with confidence.", "The gap depends on the order: in r²SCAN+rVV10 and on the same k-points, another state, with a net moment of 7.0 μB per formula unit, has a gap that is 0.15 eV narrower."]}, "run_times": {"this_property": ["HSE06 single point with band energies (12 atoms, 24 k-points, bands at 4 k-points, spin-polarised): 86 s on 16 vCPUs (Intel Xeon).", "PBEsol+U single point (12 atoms, 12 k-points, spin-polarised): 21 s on 4 vCPUs (Intel Xeon).", "HSE06 single point (12 atoms, 24 k-points, spin-polarised): 1.9 min on 16 vCPUs (Intel Xeon).", "Together these used 55 vCPU-minutes."]}}